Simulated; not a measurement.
{"formula": "K2Pd2NpS4", "space_group": "C2/m", "property": "Mössbauer parameters", "of": {"nucleus": "237Np"}, "method": {"name": "r²SCAN", "program": "dft", "known_error": "In our tests its isomer shifts missed 6 measured ones by 6 mm/s on average, of a range of 92."}, "notes": ["The parameters are for atoms at rest. They are calculated with harder PAW data than usual. Velocities are for the γ ray of 59.54 keV. The coupling is eQVzz, for the ground level's tabulated quadrupole moment Q of +3886 mb (Stone, IAEA, INDC(NDS)-0833, 2021).", "The isomer shift is against NpAl₂, from the density at the nucleus by a straight line that is fitted to the measured shifts of 6 sites. So few sites, of which only one is in a metal, make the known error itself unsure. The one of Np(VI) was missed by 16 mm/s when it was left out of the fit. We haven't compared this nucleus's calculated couplings with measured ones.", "Spin–orbit coupling is left out, which can move the gradients at and beside Np. In our tests it moved some heavy elements' by next to nothing, and Bi's in Bi₂Se₃ by over half.", "The gradients are those of the magnetic state, whose order, uneven filling of the orbitals or slight distortion can give a site a gradient or an asymmetry that the structure's symmetry forbids.", "The remaining notes are on the crystal's structure and ground state.", "A partly filled 5f shell has several states in r²SCAN, and a calculation can end in one that is up to 0.1 eV per atom above the lowest, with another gap and another ranking of the magnetic orders. In our tests, r²SCAN's volumes for metals with moments on uranium, plutonium or americium ran from 6% too small to 15% too large.", "The ground state's moments on neptunium are the spins alone, without the orbital moments that spin–orbit coupling brings. The real moments on neptunium, and their order, may be quite different, and in many such metals they vanish.", "DFT can miss strong correlation in the 5f bands of neptunium, so the real states at the Fermi level may be quite different.", "r²SCAN can give a metal moments that are too large, or that the real one lacks, and can choose the wrong order."], "structure": {"cell": {"a": 14.73, "b": 4.046, "c": 7.523, "beta": 109.64}, "sites": [["K", "4i", 0.1311, 0, 0.5682], ["Pd", "4i", 0.309, 0, 0.9844], ["Np", "2a", 0, 0, 0], ["S", "4i", 0.1948, 0, 0.1773], ["S", "4i", 0.4852, 0, 0.2336]], "relaxed_in": "r²SCAN", "starting_structure": "a calculated one from the Alexandria database"}, "values": {"sites": {"Np": {"isomer_shift_mm_per_s": 3, "quadrupole_coupling_mm_per_s": null}}}, "ground_state": {"method": "r²SCAN", "program": "dft", "energy_above_hull_meV_per_atom": 70, "magnetic_order": "antiferromagnetic"}, "notes_on_the_results": {"notes": ["At Np the calculation gives a quadrupole coupling eQVzz of −25.78 mm/s, from Vzz = −13.2 along b and η = 0.35, with Vzz in 10²¹ V/m².", "No quadrupole coupling is given as a value, since the f shell may be partly filled, and this calculation can't be relied on for which of its orbitals are filled.", "No hyperfine field is given, since at Np it usually comes mostly from the 5f electrons' orbital moment, which needs spin–orbit coupling."]}, "run_times": {"this_property": ["r²SCAN single point with electric field gradients, 2 runs (18 atoms, spin-polarised, 800 eV cutoff): 5.0 min (240 k-points) and 13 min (540 k-points) on 16 vCPUs (Intel Xeon)."]}}